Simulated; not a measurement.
{"formula": "Rb3Ti2Cl9", "space_group": "Cmc2_1", "property": "electric field gradients and quadrupole couplings", "method": {"name": "r²SCAN+U+rVV10 (U = 1.4 eV on Ti)", "program": "dft", "known_error": "In our tests on 74 crystals, none a known magnet or with a U, 83 quadrupole couplings lay typically 10% from the measured ones, but small ones can be far off, and in four salts with nearly degenerate d orbitals Fe's Mössbauer splittings were mostly 1.6 to 3 times too large."}, "notes": ["The gradients are for atoms at rest. Vzz is the tensor's principal value of largest size. A coupling is the size of eQVzz/h, for the isotope's tabulated quadrupole moment Q (Stone, IAEA, INDC(NDS)-0833, 2021). A site's number counts its element's sites in the structure's order.", "The gradients are those of the magnetic state, whose order, uneven filling of the orbitals or slight distortion can give a site a gradient or an asymmetry that the structure's symmetry forbids. Where it makes a site's atoms differ, the largest is given. An NQR line leaves out the hyperfine field of that order, which would split it.", "The remaining notes are on the crystal's structure and ground state.", "In our tests on five chlorides and bromides, the gap in r²SCAN with a U was up to 1.5 eV too narrow.", "r²SCAN+U+rVV10 can choose the wrong magnetic order, or give one to a crystal that really has none.", "A U can give moments to a compound with one d electron that really has none, as it does the metal SrVO₃, and VO₂, whose ions really pair.", "With a U, an order of the d orbitals can distort a crystal far more than it really does."], "caution": "The crystal's structure or ground state is in some doubt; see the notes after the results.", "structure": {"cell": {"a": 6.972, "b": 12.233, "c": 17.652}, "sites": [["Rb", "4a", 0, 0.0071, 0], ["Rb", "4a", 0, 0.3246, 0.3247], ["Rb", "4a", 0, 0.3365, 0.6774], ["Ti", "4a", 0, 0.3373, 0.0951], ["Ti", "4a", 0, 0.3428, 0.9085], ["Cl", "4a", 0, 0.1707, 0.1634], ["Cl", "4a", 0, 0.1785, 0.838], ["Cl", "4a", 0, 0.4986, 0.0048], ["Cl", "8b", 0.2375, 0.2592, 0.0004], ["Cl", "8b", 0.245, 0.4253, 0.8386], ["Cl", "8b", 0.2481, 0.0867, 0.6632]], "relaxed_in": "r²SCAN+U+rVV10 (U = 1.4 eV on Ti)", "starting_structure": "a calculated one from the Materials Cloud three-dimensional crystals database, as copied in the data set Massive Atomic Diversity"}, "values": {"sites": {"Rb1": {"Vzz_1e21_V_per_m2": -1.24, "asymmetry": 0.3, "isotope": "87Rb", "quadrupole_coupling_size_MHz": 4.01, "highest_NQR_line_MHz": 2.03}, "Rb2": {"Vzz_1e21_V_per_m2": 1.93, "asymmetry": 0.33, "isotope": "87Rb", "quadrupole_coupling_size_MHz": 6.22, "highest_NQR_line_MHz": 3.16}, "Rb3": {"Vzz_1e21_V_per_m2": 1.57, "asymmetry": 0.18, "isotope": "87Rb", "quadrupole_coupling_size_MHz": 5.07, "highest_NQR_line_MHz": 2.55}, "Ti1": {"Vzz_1e21_V_per_m2": 7.56, "asymmetry": 0.46, "isotope": "49Ti", "quadrupole_coupling_size_MHz": 45.2, "highest_NQR_line_MHz": 9.46}, "Ti2": {"Vzz_1e21_V_per_m2": 8.86, "asymmetry": 0.1, "isotope": "49Ti", "quadrupole_coupling_size_MHz": 52.9, "highest_NQR_line_MHz": 11.3}, "Cl1": {"Vzz_1e21_V_per_m2": 5.92, "asymmetry": 0.62, "Vzz_axis": "towards a neighbouring Ti", "isotope": "35Cl", "quadrupole_coupling_size_MHz": 11.7, "highest_NQR_line_MHz": 6.21}, "Cl2": {"Vzz_1e21_V_per_m2": 6.01, "asymmetry": 0.6, "Vzz_axis": "towards a neighbouring Ti", "isotope": "35Cl", "quadrupole_coupling_size_MHz": 11.9, "highest_NQR_line_MHz": 6.29}, "Cl3": {"Vzz_1e21_V_per_m2": -6.41, "asymmetry": 0.31, "Vzz_axis": "along a", "isotope": "35Cl", "quadrupole_coupling_size_MHz": 12.7, "highest_NQR_line_MHz": 6.43}, "Cl4": {"Vzz_1e21_V_per_m2": -6.5, "asymmetry": 0.35, "Vzz_axis": "at 88° to its shortest bond (to Ti)", "isotope": "35Cl", "quadrupole_coupling_size_MHz": 12.8, "highest_NQR_line_MHz": 6.55}, "Cl5": {"Vzz_1e21_V_per_m2": 5.58, "asymmetry": 0.32, "Vzz_axis": "towards a neighbouring Ti", "isotope": "35Cl", "quadrupole_coupling_size_MHz": 11.0, "highest_NQR_line_MHz": 5.6}, "Cl6": {"Vzz_1e21_V_per_m2": 5.7, "asymmetry": 0.42, "Vzz_axis": "towards a neighbouring Ti", "isotope": "35Cl", "quadrupole_coupling_size_MHz": 11.3, "highest_NQR_line_MHz": 5.79}}}, "ground_state": {"method": "r²SCAN+U+rVV10", "program": "dft", "energy_above_hull_meV_per_atom": 0, "magnetic_order": "ferromagnetic", "kind_of_order_is_decided_in_this_method": false}, "notes_on_the_results": {"notes": ["By Löwdin's projections, Cl2's p orbital along the axis of Vzz holds 1.76 electrons, and the two across it 1.91 each on average; Cl3's p orbital along the axis of Vzz holds 1.93 electrons, and the two across it 1.82 each on average; Cl4's p orbital along the axis of Vzz holds 1.93 electrons, and the two across it 1.82 each on average. These counts move charge from anions to cations, so they compare only between sites with like neighbours, and to about 0.03 electron. In our tests an imbalance of under 0.2 electron followed the gradient poorly.", "The remaining notes are on the crystal's structure and ground state.", "The crystal's relaxation began in space group P6_3/mmc with 28 atoms in the primitive cell, and didn't keep that symmetry.", "The magnetic order is undecided, since the lowest states are too close to rank with confidence.", "The gap depends on the order: in r²SCAN+U+rVV10 and on the same k-points, another state, with opposed spins and no net moment, has a gap that is 0.05 eV wider.", "The electrons with a U may settle in several states, and this is the lowest that a search found in this cell."]}, "run_times": {"this_property": ["r²SCAN+U+rVV10 single point with electric field gradients (28 atoms, 81 k-points, spin-polarised): 67 s on 16 vCPUs (AMD EPYC).", "r²SCAN+U+rVV10 single point (28 atoms, 81 k-points, spin-polarised): 2.1 min on 16 vCPUs (AMD EPYC).", "Together these used 51 vCPU-minutes."]}}